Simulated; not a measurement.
{"formula": "RbKCeF6", "space_group": "P-31c", "property": "spin–orbit splittings at the band edges", "method": {"name": "r²SCAN with spin–orbit coupling", "program": "dft", "known_error": "In our tests on 11 semiconductors with no atom heavier than tellurium, r²SCAN's split-off energies were typically 5% under the measured ones (in Carrier and Wei, arXiv:cond-mat/0403409), while its gaps are usually too narrow, and its spin splittings have had only one test against measurement (Sakano et al., arXiv:1205.3005)."}, "notes": ["The bands, and so the gap, were made self-consistent with spin–orbit coupling, with no atom moved.", "The crystal has an inversion, which with time reversal keeps every level twofold, so no band's spins are split.", "The remaining notes are on the crystal's structure and ground state.", "The gap of a halide in r²SCAN is typically 25 to 35% too narrow, by our tests."], "structure": {"cell": {"a": 6.642, "c": 10.296}, "sites": [["Rb", "2b", 0, 0, 0], ["K", "2c", "1/3", "2/3", 0.25], ["Ce", "2d", "2/3", "1/3", 0.25], ["F", "12i", 0.0537, 0.3928, 0.6385]], "relaxed_in": "r²SCAN", "starting_structure": "a calculated one from the Alexandria database"}, "values": {"r²SCAN_gap_without_the_coupling_eV": 3.58, "r²SCAN_gap_with_the_coupling_eV": 3.44, "valence_top_at": "M", "conduction_bottom_at": "M", "valence_spin_splitting_meV": 0, "valence_spin_splitting_coefficient_α_eV_Å": 0, "conduction_spin_splitting_meV": 0, "conduction_spin_splitting_coefficient_α_eV_Å": 0}, "ground_state": {"method": "r²SCAN", "program": "dft", "energy_above_hull_meV_per_atom": 75, "magnetic_order": "none"}, "notes_on_the_results": {"notes": ["Without the coupling, neither edge is a threefold level that lies clear of the other bands, so no split-off energy is given."]}, "run_times": {"this_property": ["r²SCAN+SOC single point with band energies (18 atoms, 24 k-points, with a search for the band edges over many further k-points): 9 s on 16 vCPUs (Intel Xeon)."]}}